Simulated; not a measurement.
{"formula": "Rb3CeSc2Te6", "space_group": "C2/m", "property": "effective masses", "method": {"name": "r²SCAN+rVV10 without spin–orbit coupling or phonons, as the bare bands' conductivity masses, averaged over each edge's carriers at 300 K", "program": "The DFT code and BoltzTraP2 26.3.1", "known_error": "We have no test on magnets or on bands as narrow as its holes', whose masses depend strongly on the functional, and whose real carriers often hop as small polarons."}, "notes": ["A carrier's mass is the harmonic mean over directions.", "The distance to the next band is the least at one k-point, among the states within 0.1 eV of the edge.", "A density-of-states mass is that of one band with both spins which would hold as many carriers.", "Spin–orbit coupling on its heavy atoms can change the masses markedly.", "The moments are held in their order, which a real crystal may have lost at 300 K. Another order, even of nearly the same energy, can halve or double a heavy mass.", "Values are capped at 50 mₑ. A heavier mass is only rough, and the interpolation's noise can make it far too light.", "Coordinates of k are in the reciprocal axes of the conventional cell.", "The remaining notes are on the crystal's structure and ground state.", "r²SCAN leaves the 4f electron of trivalent Ce at the Fermi level, which can make an insulator a metal. A partly filled 4f shell has several states in r²SCAN, and a calculation can end in one that is up to 0.1 eV per atom above the lowest.", "The ground state leaves out spin–orbit coupling, which may narrow its gap.", "Beside the open 4f shell of trivalent Ce, Eu or Yb, the gap in r²SCAN+rVV10 usually opens at the 4f levels, and was 4 to 8 times too narrow in our tests on five oxides.", "r²SCAN+rVV10 can choose the wrong magnetic order, or give one to a crystal that really has none."], "caution": "Some of these results are doubtful; see the notes after them.", "values": {"electron_mass_mₑ": 0.98, "electron_masses_by_direction_mₑ": {"along b": 0.89, "at 5° from the normal to the bc plane": 0.91, "at 5° from c": 1.2}, "electron_density_of_states_mass_mₑ": 1.4, "effective_density_of_conduction_states_at_300_K_per_cm3": 4.2e+19, "conduction_bottom_at": "zone-boundary point k = (0, 1, 0)", "distance_to_the_next_conduction_band_of_its_spin_eV": 0.02, "distance_to_the_conduction_bottom_of_the_other_spin_eV": 0.04, "hole_mass_mₑ": "over 50", "hole_masses_by_direction_mₑ": {"at 10° from the normal to the ab plane": "over 50", "across that direction": "over 50"}, "hole_density_of_states_mass_mₑ": 19, "effective_density_of_valence_states_at_300_K_per_cm3": 2e+21, "valence_top_at": "zone-boundary point k = (0, 1, 0)", "distance_to_the_next_valence_band_of_its_spin_eV": 0.66, "distance_to_the_valence_top_of_the_other_spin_eV": 0.61}, "structure": {"cell": {"a": 7.672, "b": 13.287, "c": 8.787, "beta": 106.99}, "sites": [["Rb", "2a", 0, 0, 0], ["Rb", "4g", 0, 0.3401, 0], ["Ce", "2d", 0, 0.5, 0.5], ["Sc", "4h", 0, 0.1675, 0.5], ["Te", "4i", 0.2111, 0, 0.6944], ["Te", "8j", 0.2429, 0.3232, 0.6974]], "relaxed_in": "r²SCAN+rVV10", "starting_structure": "a calculated one from the Alexandria database"}, "ground_state": {"method": "r²SCAN+rVV10", "program": "dft", "energy_above_hull_meV_per_atom": 14, "magnetic_order": "ferromagnetic", "kind_of_order_is_decided_in_this_method": false}, "notes_on_the_results": {"notes": ["Holes, whose edge lies at the zone-boundary point k = (0, 1, 0): 5600 mₑ at 10° from the normal to the ab plane and 2000 across that direction, with a harmonic mean of 2500. Their density-of-states mass, that of one band with both spins which would hold as many carriers as all their valleys do, is 18.8 mₑ. At the edge's own wavevector, the next band of its spin lies 1.26 eV lower. Among the states within 0.1 eV of the edge, that vertical distance falls to about 0.66 eV. The other spin's edge lies about 0.61 eV lower.", "HSE06 puts the valence top at Γ, so the holes' masses may differ from these.", "The gap of these bands, 0.78 eV, is well under HSE06's, 1.81, so their edges may be other states than the real ones, or have other shapes.", "The conduction band may be cerium's 4f, which r²SCAN misplaces.", "The remaining notes are on the crystal's structure and ground state.", "The magnetic order is undecided, since the lowest states are too close to rank with confidence. The spins lie 7.7 Å or more apart and hardly couple, so they would be paramagnetic at all but the lowest temperatures."]}, "run_times": {"this_property": ["r²SCAN+rVV10 single point with band energies, 7 runs (12 atoms, 96 k-points, spin-polarised): from 75 s (bands at 1 k-point) to 3.7 min (bands at 320 k-points) on 16 vCPUs, summing to 19 min.", "BoltzTraP2, band interpolation and Boltzmann transport (12 atoms, 10 bands, 493 irreducible k-points): 5 s on 4 vCPUs (Intel Xeon).", "Together these used 5.0 vCPU-hours."]}}